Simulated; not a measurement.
{"property": "adsorption energy", "adsorbate": "HMe-amd", "adsorbate_name": "N,N'-dimethylacetamidine", "adsorbate_formula": "C4H10N2", "surface": "bare Cu(111)", "series": ["Adsorption of HMe-amd on the metals, nitrides and oxides that meet in selective deposition, changing the surface"], "definition": "The energy of the slab with one adsorbate, less those of the relaxed clean slab and the free adsorbate, so that a negative one means binding. It has no zero-point, thermal or spin–orbit term.", "method": "Plane-wave PAW DFT, with a dipole correction and Gaussian smearing of 0.2 eV, extrapolated to none. r²SCAN+rVV10 relaxed the slabs at a cutoff of 570 eV with a shifted 2×2 mesh, and their energies are single points with a shifted 4×4 mesh. rev-vdW-DF2 and vdW-DF2 each relaxed the lowest structure and its references again, with no search of its own (so a looser form may be lower in it) and with the slab scaled to its own lattice, at 510 eV (570 for vdW-DF2). The free adsorbate is in a box, at Γ with 0.01 eV of smearing, relaxed from a conformer that the learned potential OrbMol chose. The DFT code's cutoffs are the middle of a smooth edge, and its single points have its search for lower electronic states. The slab's runs have no spin.", "slab": "The slab was cut from the bulk crystal, with 4 atomic layers. The lowest 2 are held at the bulk's places. Its cell has 64 Cu, and one adsorbate on one side, which is 1.14 per nm².", "search": "The learned potential PET-MAD with D3 and another learned potential proposed poses from 240 starts and 48 further moves. DFT took a few steps in 10 trials, and went on to relax 2. The search was for the whole molecule, and didn't look for its reactions, whose products may lie much lower. Starts were put in contact, so a barrier may lie between the gas and a structure here.", "known_errors": "Against 16 measured energies of NH₃ and small organic molecules on Cu, Ag, Au and Pt, r²SCAN+rVV10 failed our check. It missed them by 0.22 eV on average (31% of their mean), always binding too strongly, and changes between like cases by 0.22 eV (42%). The other methods' errors in the energies were 11% in rev-vdW-DF2, 34% in vdW-DF2 and 55% in RPBE (4 cases). Against the RPA on its own structures, on Cu, Ru, Mo and TiN, r²SCAN+rVV10 bound molecules more strongly by 0.42 eV on average (44%, in 38 cases), and atoms and radicals by 0.45 eV (12%, in 17). rev-vdW-DF2 did so by 21% and 13%. In 70 random cases, two searches that were at least as thorough as this one differed by over 0.05 eV in five (by up to 1.2 eV, or about 50%), and in a sixth only one of them found a minimum with the molecule whole. So a lower structure is missed in a few per cent or more. In 25 cases, 1.3 to 2 times the area moved the energy by 0.02 eV on average (1%), and 0.19 at most. On ten metallic faces two more held layers moved CO's and O's energies by 0.06 eV on average (2%), and by 0.13 at most.", "adsorption_energy_eV": {"r²SCAN+rVV10": -1.23, "rev-vdW-DF2": -1.0, "vdW-DF2": -0.67}, "agreement": "The 3 functionals agree on the sign. They span 0.56 eV, or 46% of r²SCAN+rVV10's value.", "log10_of_the_desorption_rate_per_s": {"about": "Only an estimate, which takes the binding energy for the barrier. Its prefactor of 1e16 per second is assumed, and could be off by two or three powers of ten. Each 0.1 eV of error in the energy is about another, and r²SCAN+rVV10 mostly binds too strongly, so the true rate is probably higher, and may lie outside the range. A reaction may come first.", "150 °C": {"r²SCAN+rVV10": 1, "range_over_the_functionals": [1, 8]}, "300 °C": {"r²SCAN+rVV10": 5, "range_over_the_functionals": [5, 10]}}, "in_r²SCAN+rVV10": {"geometry": {"about": "A bond here is a distance within 0.4 Å of the sum of two covalent radii, or 0.3 Å with H.", "binding": "1 of its N is bonded to 1 Cu of the surface.", "bonds_to_the_surface": {"adsorbate N (which had bonds to 2 C) to surface Cu": {"ang": [2.04], "bond_index_ICOBI": [0.22]}}, "height_of_its_lowest_N_over_the_outermost_Cu_ang": 2.25, "its_most_changed_bonds_free_and_adsorbed_ang": {"C–N": [[1.28, 1.306], [1.371, 1.345], [1.446, 1.459], [1.446, 1.446]], "N–H": [[1.004, 1.022]]}, "angles_free_and_adsorbed_deg": {"at its bonded N": [[117.7], [117.2]]}, "largest_move_in_the_slab_but_for_H_ang": {"Cu": 0.24}, "shortest_distance_to_its_periodic_images_ang": 4.06}, "parts_of_the_energy_eV": {"straining_the_slab": 0.14, "straining_the_adsorbate": 0.26, "between_its_periodic_images_without_the_slab": -0.01, "joining_the_two_in_those_shapes": -1.62}, "rVV10's_term_within_the_whole_eV": -0.5, "bader_charges_e": {"net_on_the_adsorbate's_atoms": 0.04, "at_its_closest_bonds_before_and_after": {"adsorbate N (which had bonds to 2 C)": [-1.24, -1.25], "surface Cu": [-0.03, 0.2]}}, "dipole_of_the_free_adsorbate_debye": 2.51, "work_function_clean_and_covered_eV": [4.93, 3.22], "d_band_centre_of_the_clean_site_from_the_fermi_level_eV": {"Cu": -2.6}, "other_relaxed_structures": [{"binding": "2 of its N are each bonded to 1 Cu of the surface.", "closest_bonds": ["adsorbate N (which had bonds to 2 C) to surface Cu, 2.13 Å", "adsorbate N (which had bonds to 2 C and 1 H) to surface Cu, 2.19 Å"], "energy_from_the_same_zero_eV": -1.06}], "structure": {"about": "In Å, from the slab's nearest atom, with z along the outward normal.", "cell_ang": [[10.07, 0.0, 0.0], [-5.035, 8.721, 0.0], [0.0, 0.0, 27.0]], "adsorbate": ["C 0.10 -1.52 2.55", "N 0.27 -0.17 2.02", "C 0.90 0.69 2.76", "C 1.72 0.31 3.96", "N 0.84 2.00 2.46", "C 1.60 3.07 3.08", "H -0.79 -1.96 2.09", "H 0.95 -2.17 2.32", "H -0.06 -1.52 3.64", "H 1.14 0.45 4.88", "H 2.04 -0.72 3.91", "H 2.60 0.95 4.03", "H 0.19 2.27 1.73", "H 2.68 2.94 2.93", "H 1.39 3.14 4.15", "H 1.31 4.00 2.60"], "nearest_atoms_of_the_slab": ["Cu 0.00 0.00 0.00", "Cu 1.28 2.20 -0.28", "Cu -1.28 -2.21 -0.27", "Cu -1.27 2.19 -0.26", "Cu 1.29 -2.21 -0.28", "Cu 0.00 4.36 -0.25", "Cu 2.52 4.35 -0.25", "Cu 2.55 -0.02 -0.26", "Cu 3.79 2.17 -0.25", "Cu 0.01 -4.38 -0.25", "Cu -2.53 -0.02 -0.24", "Cu 2.52 -4.38 -0.24", "Cu -3.78 -2.19 -0.23", "Cu 3.79 -2.20 -0.24"]}}, "as_the_other_functionals_relaxed_it": {"rev-vdW-DF2": {"lattice_longer_by_percent": 1.3, "bond_from_its_N_to_Cu_ang": 2.06}, "vdW-DF2": {"lattice_longer_by_percent": 5.4, "bond_from_its_N_to_Cu_ang": 2.17}}, "orbital_levels_from_the_vacuum_eV": {"about": "An empty level within 1.2 eV of the vacuum is left out.", "r²SCAN+rVV10": {"free_adsorbate": {"highest_filled": -5.18}}}, "runs_below": "They are those on the slab with its adsorbate, and any that ran out of memory. The references' had like inputs, and are left out with their warnings. The first steps were stopped after six on purpose, which the DFT code can call a failure.", "run_times": ["relaxations with a learned potential, and not DFT (80 atoms): 43 s on one shared H100.", "search for poses with the learned potential PET-MAD-S 1.6.0 and D3 (80 atoms): 1,501 s on 16 vCPUs (AMD EPYC).", "r²SCAN+rVV10 first steps from several poses in the DFT code, 3 runs (80 atoms): 478 to 1,029 s each on 8 vCPUs (AMD EPYC, Intel Xeon).", "r²SCAN+rVV10 relaxation, 2 runs (80 atoms): 621 to 686 s each on 8 vCPUs (AMD EPYC).", "r²SCAN+rVV10 single point, 2 runs (80 atoms): 357 to 672 s each on 16 vCPUs (AMD EPYC).", "rev-vdW-DF2 relaxation (80 atoms): 726 s on 8 vCPUs (AMD EPYC).", "rev-vdW-DF2 single point (80 atoms): 97 s on 16 vCPUs (AMD EPYC).", "vdW-DF2 relaxation (80 atoms): 737 s on 8 vCPUs (AMD EPYC).", "vdW-DF2 single point (80 atoms): 128 s on 16 vCPUs (AMD EPYC)."]}